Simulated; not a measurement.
{"formula": "Ta2VW5", "space_group": "I4/mmm", "property": "Bader charges", "method": {"name": "r²SCAN, with Bader's analysis of the density", "program": "our DFT code", "known_error": "In our tests on over 100 crystals, our DFT code's and VASP's mean charges of an element differed by 0.01 e in the median, and by about 0.3 e at most, in perchlorates, where our DFT code's match a calculation with all the electrons."}, "notes": ["Sites are numbered by element in the order of the structure's list, and are given only where an element's atoms differ by 0.05 e or more.", "A Bader charge is not an oxidation state: in a salt it's usually smaller, and in an alloy it also counts how the atoms share the space.", "Our own script averages the atoms' charges, and gives any maximum of the density on a bond between two like atoms of a non-metal or metalloid to those atoms.", "Electrons between the atoms, as in an electride, count as an atom's unless the density has a maximum there.", "The values leave out spin–orbit coupling."], "values": {"mean_charges_e": {"Ta": 0.7, "V": 0.85, "W": -0.45}, "charges_of_unlike_sites_e": {"W1": -0.2, "W2": -0.51}, "mean_basin_volumes_Å3": {"Ta": 14.2, "V": 10.6, "W": 17.8}}, "structure": {"cell": {"a": 6.347, "c": 6.355}, "sites": [["Ta", "4c", 0, 0.5, 0], ["V", "2a", 0, 0, 0], ["W", "2b", 0, 0, 0.5], ["W", "8f", 0.25, 0.25, 0.25]], "relaxed_in": "r²SCAN", "starting_structure": "a calculated one from the Alexandria database"}, "ground_state": {"method": "r²SCAN", "program": "our DFT code", "energy_above_hull_meV_per_atom": 49, "magnetic_order": "none"}, "run_times": {"this_property": ["Our DFT code, r²SCAN single point with Bader charges (8 atoms, 9×9×9 k-mesh): 38 s on 4 vCPUs (AMD EPYC)."]}}